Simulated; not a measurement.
{"formula": "Ra2Cu3O4Br2", "space_group": "I4/mmm", "property": "relaxed structure and formation energy", "method": {"name": "r²SCAN+U (U = 3 eV on Cu)", "program": "dft", "known_error": "On oxides, oxysalts and halides of mono- and divalent Cu in our tests, each left out of the fit of its elements' energies, it missed measured formation enthalpies by 0.02 eV per atom on average."}, "notes": ["A learned potential took the relaxation's first steps, and DFT finished it. No distortion of lower symmetry was looked for, except any that an order of spins or orbitals brings, so the crystal may be unstable against one.", "The values with spin–orbit coupling rest on a further run, with no atom moved and the spins started along c. All the others leave it out.", "The hull is built from a list of measured and predicted phases of these elements, in the same method. Most of those were relaxed by a learned potential and then loosely by DFT, which in a few left the potential's cell as it was.", "The energies of the metals with a U, and of O₂, F₂ and Cl₂, each have a shift that is fitted to measured formation enthalpies.", "A label such as Cu1 counts that element's sites, in the structure's order.", "The formation energy is relative to bcc Ra, Cu's fitted energy, O₂'s fitted energy and solid Br₂.", "Our list of phases has no other structure of this formula, so none was compared.", "Nearly all the compounds of Ra from which the hull is built are copies of like elements' compounds, so a missing competing phase is likelier than usual.", "Radium has no stable isotope, so this crystal is radioactive.", "In our tests on ten oxides and oxychlorides of divalent Cu, the gap in r²SCAN with a U missed measured ones by 0.4 eV on average, and was from 1.0 too narrow to 0.4 too wide.", "r²SCAN+U can choose the wrong magnetic order, or give one to a crystal that really has none."], "caution": "Some of these results are doubtful; see the notes after them.", "structure": {"cell": {"a": 5.553, "c": 15.761}, "sites": [["Ra", "4e", 0, 0, 0.3708], ["Cu", "2a", 0, 0, 0], ["Cu", "4c", 0, 0.5, 0], ["O", "8h", 0.2464, 0.2464, 0], ["Br", "4d", 0, 0.5, 0.25]], "relaxed_in": "r²SCAN+U (U = 3 eV on Cu)", "before_relaxation": {"source": "a guess, made by putting other elements into another crystal's structure, with its cell estimated from like compounds, by learned potentials and a fit to DFT's volumes", "space_group": "I4/mmm", "cell": {"a": 5.553, "c": 16}, "sites": [["Ra", "4e", 0, 0, 0.3745], ["Cu", "2a", 0, 0, 0], ["Cu", "4c", 0, 0.5, 0], ["O", "8h", 0.245, 0.245, 0], ["Br", "4d", 0, 0.5, 0.25]]}}, "values": {"formation_energy_eV_per_atom": -1.646, "energy_above_hull_meV_per_atom": 0, "band_gap_eV": 0.27, "gap_is_direct": false, "least_direct_gap_eV": 1.31, "density_g_per_cm3": 5.92, "volume_Å3_per_atom": 22.09, "magnetic_order": "ferrimagnetic", "kind_of_order_is_decided_in_this_method": false, "net_moment_μB_per_formula_unit": 1.0, "formation_energy_with_spin_orbit_eV_per_atom": -1.645, "band_gap_with_spin_orbit_eV": 0.27, "dimensions_of_bonding": 3, "is_polar": false, "nearest_neighbours_Å": {"Cu–O": 1.93, "Ra–O": 2.85, "Ra–Br": 3.37}, "neighbours": {"Ra": "4 O at 2.85 Å and 4 Br at 3.37 Å", "Cu1": "4 O at 1.93 Å [CuO₄ square]", "Cu2": "4 O at 1.96 Å [CuO₄ square]", "O": "3 Cu (1 at 1.93 and 2 at 1.96 Å) and 2 Ra at 2.85 Å", "Br": "4 Ra at 3.37 Å"}, "shortest_distances_of_other_pairs_Å": {"Cu–Cu": 2.78, "Ra–Cu": 3.44}, "lowest_mixture_of_other_formulas": [{"formula": "CuO", "space_group": "C2/c", "share_of_atoms": 0.424, "formation_energy_eV_per_atom": -0.813, "structure_is_from": "the Materials Project"}, {"formula": "Ra4OBr6", "space_group": "P6_3mc", "share_of_atoms": 0.333, "formation_energy_eV_per_atom": -2.597, "structure_is_by_analogy": true}, {"formula": "RaCuO2", "space_group": "Cmcm", "share_of_atoms": 0.242, "formation_energy_eV_per_atom": -1.799, "structure_is_by_analogy": true}], "energy_above_that_mixture_meV_per_atom": 0}, "notes_on_the_results": {"notes": ["Through its 4 O and 4 Br, Ra shares a face with 1 Ra, edges with 4 Ra and 4 Cu, and corners with 4 Ra and 4 Cu. Through its 4 O, Cu1 shares edges with 4 Cu, and corners with 8 Ra. Through its 4 O, Cu2 shares edges with 4 Ra and 2 Cu, and corners with 4 Cu (Cu–O–Cu 178°).", "The relaxed crystal is itself among the listed phases, one built by analogy with a form of Ba₂Cu₃O₄Br₂.", "The magnetic order is undecided, since most of the net moment is that of Cu spins, alone or in chains or layers, on which the other spins' couplings largely cancel, and no order was obtained that differs only in that these alternate.", "Occupations of the d shells' natural orbitals, out of 1 for each spin, with U = 3 eV on Cu: Cu1, majority 1.00 × 3, 0.99, 0.98 and minority 1.00 × 3, 0.97, 0.37; Cu2, majority 1.00 × 3, 0.98, 0.97 and minority 1.00 × 3, 0.97, 0.43.", "The electrons with a U may settle in several states, and this is the lowest that a search found in this cell.", "The band gap is indirect, from the zone-boundary point k = (0, 0, 1) to the zone-boundary point k = (0.5, 0.5, 0.5). Both edges of the gap belong to the majority spin. The least direct gap within one spin lies at the zone-boundary point k = (0.5, 0.5, 0.5). Here k is in the reciprocal axes of the conventional cell."]}, "run_times": {"relaxation_and_ground_state": ["The learned potential PET-MAD, first guess at the structure, which DFT may not use (11 atoms): 14 s on 4 vCPUs (Intel Xeon).", "r²SCAN+U single point, 15 runs: from 14 s (11 atoms, 72 k-points, light settings) to 2.6 min (22 atoms, 36 k-points, spin-polarised, light settings) on 4 vCPUs (Intel Xeon), summing to 16 min.", "r²SCAN+U single point, 3 runs (spin-polarised): from 25 s to 39 s (both of those: 11 atoms, 392 k-points) on 16 vCPUs (Intel Xeon), summing to 99 s.", "r²SCAN+U search for the lowest filling of the orbitals, 3 runs (11 atoms, 9 k-points, spin-polarised, light settings): 12 s to 1.9 min each on 4 vCPUs (Intel Xeon), summing to 2.5 min.", "r²SCAN+U relaxation, 3 runs (11 atoms, spin-polarised): from 43 s (147 k-points, 6 steps) to 2.1 min (147 k-points, 7 steps) on 16 vCPUs (Intel Xeon), summing to 4.2 min.", "r²SCAN+U single point with band energies, 2 runs (11 atoms, 147 k-points, spin-polarised): 26 s (bands at 34 k-points) and 33 s (bands at 112 k-points) on 16 vCPUs (Intel Xeon).", "r²SCAN+U single point with band energies (11 atoms, 64 k-points, bands at 16 k-points, spin-polarised): 82 s on 4 vCPUs (Intel Xeon).", "r²SCAN+U+SOC single point with band energies (11 atoms, 64 k-points, bands at 16 k-points): 2.0 min on 16 vCPUs (Intel Xeon).", "Together these used 3.7 vCPU-hours."]}}